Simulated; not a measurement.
{"material": "CoAl(110) on Ta₂Si(101) (CuAl₂ structure)", "family": "metal films on silicides and a germanide", "design": {"metal": "CoAl(110)", "substrate": "Ta2Si(101)"}, "interface": "CoAl(110) on Ta₂Si(101) (CuAl₂ structure)", "metal_structure": "caesium chloride", "model": "A clean film on a clean face, at 0 K. It is strained to a common cell with at least six of its atoms to a layer, and never to a smaller one or a multiple of that, even where the two lattices match, so it usually meets the face at many different sites. The work of adhesion is the work to part them, or twice the metal's surface energy if that is less. The contact angle follows from it by the Young–Dupré equation.", "method": "r²SCAN+rVV10 with PAW at 450 eV, in the DFT code. The learned potential PET-MAD searched for the face's reconstruction and the film's placing, and DFT relaxed the lowest that it found, with the ceramic's lower half held and the film's outer layers rigid. There is no dipole correction. Each material's crystal and surface energy, and an insulator's band edges, were calculated once beforehand, and aren't among this design's timed runs.", "check_against_measurements": {"summary": "No measurement of wetting was found for these crystals, so the values are unchecked. On insulating oxides and halides, the same method's changes were 0.73 J/m² off, against 0.84 for predicting none.", "properties": {}}, "warnings": ["The film is perfectly ordered, and none of its elements is let gather at a face. Its contact angle is only formal."], "work_of_adhesion_J_per_m2": 3.74, "work_to_part_J_per_m2": 3.74, "work_to_part_before_sides_relax_J_per_m2": 4.43, "work_to_part_by_PET_MAD_J_per_m2": 3.23, "given_back_as_sides_relax_J_per_m2": {"film": 0.55, "ceramic": 0.15}, "contact_angle_degrees": 67, "metal_surface_energy_J_per_m2": 2.67, "ceramic_surface_energy_mean_of_both_faces_J_per_m2": 3.06, "first_layer_above_highest_ceramic_atom_angstrom": 2.04, "first_layer_to_nearest_ceramic_atom": {"Al–Ta": {"least_angstrom": 2.48, "mean_angstrom": 2.78, "film_atoms": 9, "film_atoms_near_the_least": 8, "near_means_within_angstrom": 0.35}, "Al–Si": {"least_angstrom": 2.5, "mean_angstrom": 2.9, "film_atoms": 9, "film_atoms_near_the_least": 4, "near_means_within_angstrom": 0.35}, "Co–Ta": {"least_angstrom": 2.4, "mean_angstrom": 2.66, "film_atoms": 9, "film_atoms_near_the_least": 6, "near_means_within_angstrom": 0.35}, "Co–Si": {"least_angstrom": 2.24, "mean_angstrom": 2.79, "film_atoms": 9, "film_atoms_near_the_least": 3, "near_means_within_angstrom": 0.35}}, "in_the_top_angstrom_of_a_cell_of_the_bare_face": "1 Si and 2 Ta", "area_angstrom2": 97.9, "film_principal_strains": [0.0294, -0.059], "angle_as_laid_between_film_shortest_in_plane_bond_and_face_shortest_repeat_degrees": 19.4, "k_mesh": [3, 2, 1], "crystals": ["Ta₂Si is indexed in I4/mcm, with a = 6.153 Å, c = 5.041 Å, as DFT relaxed it. It started from the Materials Project's entry mp-2783, which PET-MAD relaxed first.", "CoAl is indexed in Pm-3m, with a = 2.818 Å, as DFT relaxed it. It started from the Materials Project's entry mp-284, which PET-MAD relaxed first."], "structure_relaxed_by_PET_MAD": {"cell_angstrom": [[-6.291, 4.867, 0.0], [-7.53, -9.734, 0.0], [0.0, 0.0, 29.264]], "elements": ["Ta", "Ta", "Ta", "Ta", "Si", "Si", "Si", "Si", "Ta", "Ta", "Ta", "Ta", "Ta", "Ta", "Ta", "Ta", "Si", "Si", "Si", "Si", "Ta", "Ta", "Ta", "Ta", "Ta", "Ta", "Ta", "Ta", "Si", "Si", "Si", "Si", "Ta", "Ta", "Ta", "Ta", "Ta", "Ta", "Ta", "Ta", "Si", "Si", "Si", "Si", "Ta", "Ta", "Ta", "Ta", "Ta", "Ta", "Ta", "Ta", "Si", "Si", "Si", "Si", "Ta", "Ta", "Ta", "Ta", "Ta", "Ta", "Ta", "Ta", "Si", "Si", "Si", "Si", "Ta", "Ta", "Ta", "Ta", "Al", "Al", "Al", "Al", "Al", "Al", "Al", "Al", "Al", "Co", "Co", "Co", "Co", "Co", "Co", "Co", "Co", "Co", "Al", "Al", "Al", "Al", "Al", "Al", "Al", "Al", "Al", "Co", "Co", "Co", "Co", "Co", "Co", "Co", "Co", "Co", "Al", "Al", "Al", "Al", "Al", "Al", "Al", "Al", "Al", "Co", "Co", "Co", "Co", "Co", "Co", "Co", "Co", "Co", "Al", "Al", "Al", "Al", "Al", "Al", "Al", "Al", "Al", "Co", "Co", "Co", "Co", "Co", "Co", "Co", "Co", "Co"], "positions_angstrom": [[-9.538, -1.682, 5.583], [-4.51, -1.682, 5.583], [-5.773, 3.185, 5.583], [-8.275, -6.549, 5.583], [-6.971, -2.41, 5.5], [-1.943, -2.41, 5.5], [-3.206, 2.457, 5.5], [-5.708, -7.277, 5.5], [-5.642, -4.656, 6.112], [-6.906, 0.211, 6.112], [-1.877, 0.211, 6.112], [-10.67, -4.656, 6.112], [-8.235, -4.028, 7.254], [-3.206, -4.028, 7.254], [-4.47, 0.839, 7.254], [-6.971, -8.894, 7.254], [-8.155, -1.423, 7.668], [-3.127, -1.423, 7.668], [-11.92, -6.29, 7.668], [-6.892, -6.29, 7.668], [-5.668, -2.113, 7.96], [-6.931, 2.754, 7.96], [-9.432, -6.98, 7.96], [-10.696, -2.113, 7.96], [-5.676, -4.627, 9.278], [-6.939, 0.24, 9.278], [-1.911, 0.24, 9.278], [-10.704, -4.627, 9.278], [-9.458, -0.462, 9.57], [-4.43, -0.462, 9.57], [-13.223, -5.329, 9.57], [-8.195, -5.329, 9.57], [-8.165, -2.733, 9.935], [-3.137, -2.733, 9.935], [-4.4, 2.134, 9.935], [-6.902, -7.6, 9.935], [-5.73, -2.111, 11.18], [-6.989, 2.752, 11.165], [-9.486, -6.976, 11.182], [-10.753, -2.125, 11.19], [-4.41, -4.365, 11.545], [-5.671, 0.495, 11.554], [-8.158, -9.241, 11.564], [-9.423, -4.367, 11.585], [-8.193, -0.218, 11.883], [-3.159, -0.219, 11.884], [-11.939, -5.097, 11.901], [-6.925, -5.086, 11.887], [-8.15, -2.674, 13.201], [-3.145, -2.692, 13.139], [-4.403, 2.156, 13.138], [-6.871, -7.555, 13.155], [-5.685, -3.428, 13.477], [-6.946, 1.451, 13.452], [-1.914, 1.441, 13.454], [-10.706, -3.448, 13.528], [-5.563, -0.806, 13.82], [-6.835, 4.06, 13.863], [-9.32, -5.683, 13.889], [-10.612, -0.828, 13.774], [-8.194, -0.119, 15.127], [-3.127, -0.188, 15.18], [-11.961, -5.102, 15.232], [-6.965, -5.008, 15.146], [-6.759, -2.28, 15.663], [-8.176, 2.481, 15.492], [-10.601, -7.356, 15.478], [-11.789, -2.384, 15.624], [-4.288, -3.412, 15.643], [-5.655, 1.618, 15.674], [-8.062, -8.034, 15.563], [-9.263, -3.127, 15.62], [-10.425, 5.345, 17.751], [-6.824, 4.16, 17.016], [-16.995, -1.644, 17.82], [-11.388, 2.623, 17.896], [-7.744, 1.482, 17.746], [-12.261, -0.102, 17.769], [-8.731, -1.218, 17.707], [-13.306, -2.7, 17.93], [-16.041, 0.894, 17.971], [-12.729, 4.46, 17.578], [-9.136, 3.37, 17.575], [-11.749, 7.318, 17.9], [-13.689, 1.71, 17.681], [-10.013, 0.708, 17.874], [-14.605, -0.844, 17.438], [-10.992, -2.042, 17.803], [-8.115, 6.136, 17.638], [-12.094, -4.633, 17.738], [-12.236, 5.842, 19.757], [-8.576, 4.773, 19.68], [-4.974, 3.742, 19.8], [-13.197, 3.142, 19.737], [-9.527, 2.09, 19.774], [-14.155, 0.433, 19.746], [-10.521, -0.653, 19.789], [-15.16, -2.244, 19.739], [-11.526, -3.329, 19.803], [-10.888, 3.976, 19.78], [-7.258, 2.894, 19.754], [-9.927, 6.676, 19.787], [-11.855, 1.247, 19.81], [-8.218, 0.158, 19.785], [-12.83, -1.419, 19.818], [-15.474, 2.334, 19.808], [-13.843, -4.133, 19.791], [-16.489, -0.372, 19.84], [-10.403, 5.319, 21.771], [-6.77, 4.238, 21.771], [-16.958, -1.711, 21.771], [-11.377, 2.615, 21.771], [-7.744, 1.534, 21.771], [-12.351, -0.088, 21.771], [-8.718, -1.17, 21.771], [-13.325, -2.792, 21.771], [-15.984, 0.993, 21.771], [-12.706, 4.508, 21.771], [-9.073, 3.426, 21.771], [-11.732, 7.212, 21.771], [-13.68, 1.804, 21.771], [-10.048, 0.723, 21.771], [-14.655, -0.9, 21.771], [-11.022, -1.981, 21.771], [-8.099, 6.13, 21.771], [-11.996, -4.685, 21.771], [-12.219, 5.86, 23.764], [-8.586, 4.778, 23.764], [-4.953, 3.697, 23.764], [-13.193, 3.156, 23.764], [-9.56, 2.075, 23.764], [-14.167, 0.452, 23.764], [-10.535, -0.629, 23.764], [-15.142, -2.251, 23.764], [-11.509, -3.333, 23.764], [-10.89, 3.967, 23.764], [-7.257, 2.886, 23.764], [-9.916, 6.671, 23.764], [-11.864, 1.264, 23.764], [-8.231, 0.182, 23.764], [-12.838, -1.44, 23.764], [-15.497, 2.345, 23.764], [-13.812, -4.144, 23.764], [-16.471, -0.359, 23.764]]}, "structure_relaxed_by_DFT": {"cell_angstrom": [[-6.291, 4.867, 0.0], [-7.53, -9.734, 0.0], [0.0, 0.0, 29.264]], "elements": ["Ta", "Ta", "Ta", "Ta", "Si", "Si", "Si", "Si", "Ta", "Ta", "Ta", "Ta", "Ta", "Ta", "Ta", "Ta", "Si", "Si", "Si", "Si", "Ta", "Ta", "Ta", "Ta", "Ta", "Ta", "Ta", "Ta", "Si", "Si", "Si", "Si", "Ta", "Ta", "Ta", "Ta", "Ta", "Ta", "Ta", "Ta", "Si", "Si", "Si", "Si", "Ta", "Ta", "Ta", "Ta", "Ta", "Ta", "Ta", "Ta", "Si", "Si", "Si", "Si", "Ta", "Ta", "Ta", "Ta", "Ta", "Ta", "Ta", "Ta", "Si", "Si", "Si", "Si", "Ta", "Ta", "Ta", "Ta", "Al", "Al", "Al", "Al", "Al", "Al", "Al", "Al", "Al", "Co", "Co", "Co", "Co", "Co", "Co", "Co", "Co", "Co", "Al", "Al", "Al", "Al", "Al", "Al", "Al", "Al", "Al", "Co", "Co", "Co", "Co", "Co", "Co", "Co", "Co", "Co", "Al", "Al", "Al", "Al", "Al", "Al", "Al", "Al", "Al", "Co", "Co", "Co", "Co", "Co", "Co", "Co", "Co", "Co", "Al", "Al", "Al", "Al", "Al", "Al", "Al", "Al", "Al", "Co", "Co", "Co", "Co", "Co", "Co", "Co", "Co", "Co"], "positions_angstrom": [[-9.538, -1.682, 5.583], [-4.51, -1.682, 5.583], [-5.773, 3.185, 5.583], [-8.275, -6.549, 5.583], [-6.971, -2.41, 5.5], [-1.943, -2.41, 5.5], [-3.206, 2.457, 5.5], [-5.708, -7.277, 5.5], [-5.642, -4.656, 6.112], [-6.906, 0.211, 6.112], [-1.877, 0.211, 6.112], [-10.67, -4.656, 6.112], [-8.235, -4.028, 7.254], [-3.206, -4.028, 7.254], [-4.47, 0.839, 7.254], [-6.971, -8.894, 7.254], [-8.155, -1.423, 7.668], [-3.127, -1.423, 7.668], [-11.92, -6.29, 7.668], [-6.892, -6.29, 7.668], [-5.668, -2.113, 7.96], [-6.931, 2.754, 7.96], [-9.432, -6.98, 7.96], [-10.696, -2.113, 7.96], [-5.676, -4.627, 9.278], [-6.939, 0.24, 9.278], [-1.911, 0.24, 9.278], [-10.704, -4.627, 9.278], [-9.458, -0.462, 9.57], [-4.43, -0.462, 9.57], [-13.223, -5.329, 9.57], [-8.195, -5.329, 9.57], [-8.165, -2.733, 9.935], [-3.137, -2.733, 9.935], [-4.4, 2.134, 9.935], [-6.902, -7.6, 9.935], [-5.708, -2.112, 11.204], [-6.977, 2.758, 11.176], [-9.475, -6.98, 11.191], [-10.735, -2.123, 11.22], [-4.421, -4.37, 11.562], [-5.681, 0.493, 11.551], [-8.173, -9.237, 11.56], [-9.436, -4.381, 11.574], [-8.207, -0.204, 11.873], [-3.172, -0.203, 11.867], [-11.96, -5.084, 11.873], [-6.936, -5.082, 11.878], [-8.221, -2.705, 13.194], [-3.194, -2.702, 13.168], [-4.442, 2.143, 13.148], [-6.906, -7.595, 13.18], [-5.742, -3.431, 13.495], [-6.994, 1.469, 13.438], [-1.951, 1.44, 13.468], [-10.742, -3.457, 13.521], [-5.646, -0.792, 13.828], [-6.923, 4.062, 13.834], [-9.388, -5.707, 13.855], [-10.669, -0.821, 13.821], [-8.233, -0.047, 15.136], [-3.211, -0.17, 15.146], [-12.01, -5.158, 15.119], [-6.983, -5.028, 15.23], [-6.862, -2.26, 15.596], [-8.236, 2.536, 15.545], [-10.711, -7.38, 15.535], [-11.839, -2.508, 15.638], [-4.387, -3.398, 15.647], [-5.718, 1.668, 15.634], [-8.14, -7.922, 15.59], [-9.296, -3.242, 15.629], [-10.264, 5.524, 17.708], [-6.696, 4.317, 17.056], [-16.675, -1.381, 17.741], [-11.169, 2.783, 17.887], [-7.513, 1.625, 17.762], [-12.066, 0.059, 17.772], [-8.539, -1.117, 17.679], [-13.142, -2.528, 17.88], [-15.791, 1.128, 18.053], [-12.57, 4.52, 17.413], [-8.956, 3.536, 17.595], [-11.418, 7.608, 17.717], [-13.458, 1.852, 17.679], [-9.805, 0.847, 17.813], [-14.396, -0.642, 17.666], [-10.797, -1.846, 17.694], [-7.945, 6.283, 17.718], [-11.795, -4.332, 17.551], [-12.002, 6.042, 19.696], [-8.389, 4.93, 19.677], [-4.743, 3.925, 19.725], [-12.98, 3.314, 19.705], [-9.311, 2.252, 19.741], [-13.93, 0.611, 19.769], [-10.309, -0.481, 19.749], [-14.954, -2.081, 19.736], [-11.328, -3.149, 19.764], [-10.689, 4.148, 19.749], [-7.019, 3.073, 19.679], [-9.722, 6.861, 19.734], [-11.638, 1.418, 19.788], [-7.99, 0.327, 19.749], [-12.623, -1.255, 19.78], [-15.254, 2.527, 19.802], [-13.632, -3.981, 19.729], [-16.277, -0.193, 19.831], [-10.19, 5.489, 21.748], [-6.558, 4.407, 21.748], [-16.746, -1.541, 21.748], [-11.165, 2.785, 21.748], [-7.532, 1.703, 21.748], [-12.139, 0.081, 21.748], [-8.506, -1.0, 21.748], [-13.113, -2.623, 21.748], [-15.772, 1.163, 21.748], [-12.494, 4.678, 21.748], [-8.861, 3.596, 21.748], [-11.52, 7.381, 21.748], [-13.468, 1.974, 21.748], [-9.835, 0.892, 21.748], [-14.442, -0.73, 21.748], [-10.81, -1.812, 21.748], [-7.887, 6.3, 21.748], [-11.784, -4.515, 21.748], [-12.007, 6.03, 23.74], [-8.374, 4.948, 23.74], [-4.741, 3.866, 23.74], [-12.981, 3.326, 23.74], [-9.348, 2.244, 23.74], [-13.955, 0.622, 23.74], [-10.322, -0.46, 23.74], [-14.93, -2.082, 23.74], [-11.297, -3.164, 23.74], [-10.678, 4.137, 23.74], [-7.045, 3.055, 23.74], [-9.703, 6.841, 23.74], [-11.652, 1.433, 23.74], [-8.019, 0.352, 23.74], [-12.626, -1.271, 23.74], [-15.285, 2.514, 23.74], [-13.6, -3.975, 23.74], [-16.259, -0.189, 23.74]]}, "run_times": ["search of a film's placings with PET-MAD (144 atoms): 126 s on 16 vCPUs (AMD EPYC).", "r²SCAN+rVV10 relaxation of a slab, 5 runs (72 to 144 atoms): 44 to 499 s each on 16 vCPUs (AMD EPYC)."]}